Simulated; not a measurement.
{"formula": "KPdSb2", "space_group": "R3m", "property": "plasma frequency and Fermi velocity", "method": {"name": "r²SCAN+rVV10", "program": "The DFT code and BoltzTraP2 26.3.1", "known_error": "In our tests on 28 metals, its plasma frequencies missed the measured ones by 13% in the median and were mostly too high, most of all in the magnets Fe and FeSn, at 1.7 and 2.6 times the measured."}, "notes": ["BoltzTraP2 interpolated the bands from 213 irreducible k-points. The sums over the Fermi surface are at 300 K, without spin–orbit coupling. The plasma frequency is Drude's, unscreened. All electrons are taken to have one mean free path λ, which isn't calculated. Correlations that make electrons heavier are left out."], "values": {"plasma_frequency_eV": 3.51, "rms_fermi_velocity_1e5_m_per_s": 7.04, "resistivity_times_mean_free_path_1e-16_ohm_m2": 28.5, "lowest_plasma_frequency_eV": 1.16, "highest_plasma_frequency_eV": 4.22, "resistivity_times_mean_free_path_along_best_axis_1e-16_ohm_m2": 19.8, "resistivity_times_mean_free_path_along_worst_axis_1e-16_ohm_m2": 242}, "structure": {"cell": {"a": 4.252, "c": 21.926}, "sites": [["K", "3a", 0, 0, 0], ["Pd", "3a", 0, 0, 0.1707], ["Sb", "3a", 0, 0, 0.554], ["Sb", "3a", 0, 0, 0.7854]], "relaxed_in": "r²SCAN+rVV10", "starting_structure": "a calculated one from the Alexandria database"}, "ground_state": {"method": "r²SCAN+rVV10", "program": "dft", "energy_above_hull_meV_per_atom": 51, "magnetic_order": "none"}, "notes_on_the_results": {"notes": ["The plasma frequency is 4.22 eV in the ab plane and 1.16 along c, with a root mean square of 3.51. On their own k-mesh, these sums have 0.27 states per eV and atom at the Fermi level.", "The resistivity times λ is 19.8 × 10⁻¹⁶ Ω m² in the ab plane and 242 along c, with a harmonic mean of 28.5."]}, "run_times": {"this_property": ["r²SCAN+rVV10 single point with band energies, 2 runs (4 atoms, 400 k-points): 7 s (bands at 88 k-points) and 11 s (bands at 213 k-points) on 4 vCPUs (AMD EPYC).", "r²SCAN+rVV10 single point with band energies (4 atoms, 400 k-points, bands at 320 k-points): 20 s on 16 vCPUs (Intel Xeon).", "BoltzTraP2, band interpolation and Boltzmann transport, 2 runs (4 atoms, 3 bands): 4 s (88 irreducible k-points) and 5 s (213 irreducible k-points) on 4 vCPUs (AMD EPYC).", "Together these used 7.1 vCPU-minutes."]}}